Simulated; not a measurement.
{"material": "amorphous Y₀.₉Ti₀.₁O₀.₉₄N₀.₄ on monolayer WSe₂", "family": "amorphous insulators on monolayer channels", "design": {"channel": "WSe2", "host": "Y", "guest": "Ti", "share": 0.1, "nitrogen": 0.3}, "what": "one periodic stack of amorphous Y₀.₉Ti₀.₁O₀.₉₄N₀.₄ and monolayer WSe₂, with two interfaces", "formula": "Ti5W12Y45H8N21O50Se24", "method": "A stack is periodic, with one perfect trigonal prismatic sheet of 12 formula units between the two faces of a film of the insulator. The film was melted and quenched alone by the learned potential PET-MAD, with every mass set to 25 u, and four hydrogens on each face, which extra anions balance (two H₂O in an oxide). Restraints kept it within 21 Å, the anions apart, and each hydrogen on an anion near its face. That potential, with D3's dispersion, laid the sheet on the film and set the stack's height. Then r²SCAN+rVV10 relaxed its atoms for up to about eight steps at Γ, and r²SCAN at one other k-point lined up the sheet and the film's middle by the potentials at their atoms. The insulator's edges are medians over 6 cells of the glass alone, which PET-MAD quenched and r²SCAN relaxed. They are from PBE0 with 1/ε∞ of exact exchange, in one snapshot of PET-MAD's zero-point and 300 K vibrations. The sheet is cut from the 2H crystal, as r²SCAN+rVV10 relaxes that. Its edges are the free sheet's in HSE06, each moved as spin–orbit coupling moves r²SCAN's. The code is our DFT code, but for the crystal, the spin–orbit shifts and the glass's ε∞, which are VASP's.", "check_against_measurements": {"summary": "This method failed its check, against 20 barriers for holes by photoemission on MoS₂ and WS₂ of one or more layers. A change of insulator was 1.31 eV off (root mean square), where 0.5 was allowed and predicting no change gives 1.28. The values were 1.0 eV off, and the worst, one each of TiO₂ and ZnO, 2.5 eV. Three changes of channel on silica were 0.95 eV off, against 0.57. Six conduction edges by internal photoemission were from 0.4 eV too low to 1.4 eV too high. These figures are from before hydrogen was tethered to the anions in the melt. The channel's gap, which the barrier for electrons subtracts, is unchecked, as are the density, the permittivity and the bonds.", "properties": {}}, "caveats": ["The barriers rest on the dipoles of the film's faces, which the potential and the assumed amount of hydrogen set, and the standard errors leave that out. The potential feels no long-range field, and nothing keeps a film unpolarised. So a stack's barriers are for the film's middle, between faces whose own can differ by 2 eV. An insulator that is grown on a sheet may meet it quite differently, and its screening of the sheet's gap isn't included.", "A stack has a gap if r²SCAN gives it over 0.3 eV at its one k-point. The others are averaged in, and the mean is unsound if they are the majority.", "By our own rule, a cell is partly crystallised if its cations' strongest Bragg peak is over half a perfect crystal's. Glassy ones have 0.15 to 0.4 of it, and some lie between.", "The hybrid's gaps of these glasses can miss those of real films by about 2 eV either way. Silica's is 9.9 eV against a measured 8.9 (Afanas'ev and Stesmans, 2000).", "The quick quench leaves defects in some films, such as molecules of water, or silicon with under four anions."], "this_stack": {"electron_barrier_ev": 2.766, "hole_barrier_ev": -0.496, "r2scan_gap_at_one_k_point_ev": 0.487}, "mean_of_all_stacks": {"electron_barrier_ev": 2.295, "hole_barrier_ev": -0.026, "percent_with_a_gap": 100.0}, "partly_crystallised": false, "strongest_bragg_peak_of_the_cations": 0.312, "closest_pair_across_without_hydrogen": {"atoms": "Se–O", "angstrom": 2.98}, "hydrogens_on_no_anion": 0, "oxygens_with_two_or_more_hydrogens": 0, "quench_ps": 15.0, "structure_from_learned_potential": {"lattice_angstrom": [[11.424, 0.0, 0.0], [-5.712, 9.894, 0.0], [0.0, 0.0, 24.446]], "sites_fractional": [["W", 0.1505, 0.6656, 0.0674], ["Se", 0.8198, 0.3329, 0.9988], ["Se", 0.8159, 0.3324, 0.1352], ["W", 0.3164, 0.9984, 0.0673], ["Se", 0.9853, 0.6665, 0.9988], ["Se", 0.9831, 0.6651, 0.1351], ["W", 0.1496, 0.163, 0.0691], ["Se", 0.8193, 0.8336, 0.9976], ["Se", 0.8157, 0.8305, 0.1353], ["W", 0.3153, 0.4993, 0.0675], ["Se", 0.9862, 0.1658, 0.0016], ["Se", 0.9817, 0.1642, 0.1364], ["W", 0.4817, 0.8311, 0.0659], ["Se", 0.1493, 0.4983, 0.9993], ["Se", 0.1504, 0.5003, 0.1366], ["W", 0.4821, 0.3311, 0.0664], ["Se", 0.1504, 0.9993, 0.9994], ["Se", 0.1498, 0.9959, 0.1364], ["W", 0.6519, 0.6692, 0.0654], ["Se", 0.3123, 0.3299, 0.0006], ["Se", 0.3178, 0.3332, 0.135], ["W", 0.8176, 0.9967, 0.067], ["Se", 0.4812, 0.6635, 0.9979], ["Se", 0.4855, 0.667, 0.1335], ["W", 0.6513, 0.1675, 0.0664], ["Se", 0.3152, 0.8317, 0.9985], ["Se", 0.3179, 0.8324, 0.1351], ["W", 0.8197, 0.4995, 0.0664], ["Se", 0.4834, 0.1654, 0.9984], ["Se", 0.4841, 0.1663, 0.1341], ["W", 0.983, 0.832, 0.0672], ["Se", 0.6517, 0.4996, 0.9992], ["Se", 0.6501, 0.5011, 0.1318], ["W", 0.9844, 0.3337, 0.0684], ["Se", 0.6515, 0.9995, 0.9986], ["Se", 0.6493, 0.9975, 0.133], ["Y", 0.5199, 0.2346, 0.2671], ["Y", 0.6645, 0.0082, 0.589], ["O", 0.9377, 0.8687, 0.4608], ["Y", 0.4284, 0.047, 0.5313], ["Y", 0.9172, 0.0215, 0.4147], ["Y", 0.0459, 0.1562, 0.2851], ["O", 0.1255, 0.1371, 0.6541], ["N", 0.7657, 0.2992, 0.3315], ["N", 0.4537, 0.4186, 0.7809], ["O", 0.1162, 0.1872, 0.7987], ["O", 0.8282, 0.7291, 0.8249], ["Y", 0.3434, 0.827, 0.6348], ["O", 0.0235, 0.2344, 0.4418], ["O", 0.9542, 0.4231, 0.6717], ["O", 0.3729, 0.3113, 0.2693], ["Y", 0.6952, 0.0829, 0.8647], ["Y", 0.8095, 0.3604, 0.7431], ["O", 0.0966, 0.3663, 0.3012], ["Y", 0.6042, 0.9197, 0.455], ["Y", 0.6649, 0.0035, 0.7302], ["O", 0.1142, 0.7373, 0.6731], ["N", 0.0365, 0.5489, 0.3715], ["N", 0.6517, 0.8001, 0.7525], ["O", 0.8025, 0.9996, 0.6546], ["O", 0.1169, 0.8965, 0.8293], ["Y", 0.2373, 0.3567, 0.4731], ["Y", 0.9121, 0.5799, 0.6322], ["O", 0.9719, 0.8817, 0.7324], ["O", 0.8408, 0.3353, 0.4447], ["Y", 0.6441, 0.2801, 0.4095], ["Y", 0.3567, 0.5238, 0.6517], ["Y", 0.1445, 0.5772, 0.7136], ["O", 0.0295, 0.6796, 0.2708], ["Y", 0.5436, 0.3031, 0.829], ["Y", 0.3301, 0.2765, 0.3567], ["O", 0.7534, 0.5201, 0.3973], ["Y", 0.7834, 0.809, 0.6829], ["O", 0.9276, 0.2346, 0.8821], ["Ti", 0.6852, 0.3358, 0.5556], ["O", 0.9466, 0.9328, 0.2646], ["O", 0.7914, 0.9548, 0.8493], ["O", 0.3716, 0.6944, 0.7019], ["O", 0.389, 0.1127, 0.8627], ["Y", 0.1542, 0.9534, 0.4458], ["O", 0.2575, 0.5002, 0.8211], ["N", 0.6927, 0.8215, 0.3956], ["O", 0.9116, 0.7901, 0.6131], ["Y", 0.9125, 0.5475, 0.4688], ["Y", 0.1133, 0.9327, 0.6627], ["Ti", 0.091, 0.4797, 0.5628], ["Y", 0.8884, 0.2344, 0.5079], ["O", 0.2184, 0.1481, 0.4976], ["Y", 0.6356, 0.6048, 0.4334], ["N", 0.9122, 0.464, 0.5551], ["O", 0.1767, 0.3877, 0.7069], ["O", 0.6775, 0.4549, 0.2541], ["O", 0.3283, 0.9974, 0.2645], ["Y", 0.9687, 0.3333, 0.3748], ["N", 0.4924, 0.2576, 0.5661], ["N", 0.1171, 0.0919, 0.3587], ["O", 0.5901, 0.2895, 0.7379], ["Y", 0.9873, 0.2269, 0.6646], ["N", 0.5223, 0.6675, 0.8535], ["N", 0.8563, 0.0976, 0.3307], ["Y", 0.3881, 0.6531, 0.5271], ["Y", 0.4817, 0.1739, 0.6615], ["Y", 0.415, 0.7366, 0.7907], ["N", 0.7947, 0.0056, 0.5086], ["N", 0.3531, 0.4395, 0.5579], ["N", 0.7318, 0.2938, 0.8388], ["Y", 0.457, 0.6677, 0.3557], ["Y", 0.318, 0.962, 0.7942], ["Y", 0.1033, 0.8904, 0.2923], ["O", 0.635, 0.1265, 0.2469], ["N", 0.1646, 0.5147, 0.4924], ["O", 0.2236, 0.7487, 0.7786], ["N", 0.4662, 0.8683, 0.554], ["Y", 0.2088, 0.6952, 0.4252], ["Ti", 0.7077, 0.1175, 0.3207], ["Y", 0.9879, 0.9747, 0.8137], ["O", 0.3175, 0.7451, 0.3434], ["Y", 0.9889, 0.7031, 0.7838], ["O", 0.3577, 0.5872, 0.2723], ["O", 0.4088, 0.3469, 0.6623], ["O", 0.0918, 0.7486, 0.4785], ["N", 0.4658, 0.1945, 0.3522], ["O", 0.2924, 0.9998, 0.6071], ["O", 0.0342, 0.2924, 0.5783], ["Ti", 0.6941, 0.7745, 0.8233], ["O", 0.298, 0.0704, 0.7221], ["O", 0.4204, 0.7295, 0.4417], ["O", 0.3697, 0.9762, 0.4485], ["O", 0.8657, 0.1976, 0.7463], ["O", 0.6918, 0.4672, 0.5024], ["N", 0.4129, 0.4678, 0.4106], ["Y", 0.6026, 0.4834, 0.7102], ["Y", 0.5665, 0.498, 0.5714], ["N", 0.5459, 0.021, 0.6619], ["O", 0.6267, 0.6821, 0.5182], ["Y", 0.4808, 0.5174, 0.2415], ["N", 0.2371, 0.6043, 0.6053], ["Y", 0.1649, 0.5867, 0.2909], ["Y", 0.7509, 0.8574, 0.3057], ["O", 0.5934, 0.6243, 0.6469], ["O", 0.8237, 0.5742, 0.7212], ["Y", 0.3953, 0.969, 0.3577], ["O", 0.4635, 0.3926, 0.8921], ["O", 0.6151, 0.0635, 0.3902], ["N", 0.5278, 0.9672, 0.8049], ["O", 0.6923, 0.4214, 0.6287], ["O", 0.1752, 0.8683, 0.3698], ["O", 0.997, 0.4991, 0.7844], ["O", 0.5762, 0.8991, 0.2988], ["Y", 0.8369, 0.8465, 0.5345], ["Y", 0.2747, 0.2189, 0.5818], ["Y", 0.0489, 0.3347, 0.8096], ["Y", 0.8554, 0.5303, 0.3216], ["N", 0.6654, 0.1696, 0.5341], ["Y", 0.2633, 0.2495, 0.7325], ["O", 0.6131, 0.6443, 0.3021], ["Ti", 0.409, 0.4893, 0.8408], ["H", 0.619, 0.06, 0.2193], ["H", 0.7234, 0.4796, 0.2192], ["H", 0.5137, 0.8646, 0.2686], ["H", 0.3357, 0.9506, 0.2329], ["H", 0.3205, 0.1078, 0.8869], ["H", 0.5127, 0.4435, 0.9239], ["H", 0.9665, 0.2062, 0.9106], ["H", 0.8102, 0.359, 0.8632]]}, "structure_after_r2scan": {"lattice_angstrom": [[11.424, 0.0, 0.0], [-5.712, 9.894, 0.0], [0.0, 0.0, 24.446]], "sites_fractional": [["W", 0.1717, 0.7405, 0.0657], ["Se", 0.8417, 0.4083, 0.997], ["Se", 0.8397, 0.407, 0.134], ["W", 0.3401, 0.0739, 0.0655], ["Se", 0.0063, 0.7403, 0.9966], ["Se", 0.0059, 0.7412, 0.1346], ["W", 0.1726, 0.2396, 0.0666], ["Se", 0.8416, 0.9077, 0.9953], ["Se", 0.8391, 0.9072, 0.1333], ["W", 0.3401, 0.5765, 0.0655], ["Se", 0.0105, 0.2432, 0.9981], ["Se", 0.0049, 0.2385, 0.1347], ["W", 0.5064, 0.9062, 0.0642], ["Se", 0.1723, 0.5742, 0.9972], ["Se", 0.1735, 0.5753, 0.1346], ["W", 0.506, 0.4067, 0.0651], ["Se", 0.1734, 0.0747, 0.9972], ["Se", 0.1723, 0.0716, 0.1344], ["W", 0.6731, 0.7435, 0.0636], ["Se", 0.3375, 0.4075, 0.9982], ["Se", 0.3395, 0.4087, 0.1332], ["W", 0.8418, 0.0736, 0.0642], ["Se", 0.505, 0.7401, 0.9952], ["Se", 0.5082, 0.7425, 0.1335], ["W", 0.674, 0.2413, 0.065], ["Se", 0.3383, 0.9068, 0.9967], ["Se", 0.341, 0.9067, 0.1331], ["W", 0.8412, 0.575, 0.0655], ["Se", 0.5066, 0.2401, 0.9972], ["Se", 0.507, 0.2402, 0.1336], ["W", 0.0055, 0.9061, 0.0652], ["Se", 0.6737, 0.5743, 0.9968], ["Se", 0.6728, 0.5781, 0.1323], ["W", 0.0072, 0.4075, 0.0663], ["Se", 0.6739, 0.0743, 0.9958], ["Se", 0.675, 0.0731, 0.1316], ["Y", 0.5215, 0.2248, 0.2729], ["Y", 0.6594, 0.9901, 0.5886], ["O", 0.9248, 0.843, 0.4617], ["Y", 0.4195, 0.0256, 0.5326], ["Y", 0.907, 0.9997, 0.4166], ["Y", 0.0372, 0.1352, 0.2853], ["O", 0.1176, 0.116, 0.6555], ["N", 0.7534, 0.2795, 0.3272], ["N", 0.4464, 0.3976, 0.7827], ["O", 0.109, 0.1636, 0.8004], ["O", 0.8274, 0.7084, 0.8269], ["Y", 0.3389, 0.8066, 0.6355], ["O", 0.0186, 0.2157, 0.4405], ["O", 0.9459, 0.3989, 0.6721], ["O", 0.3755, 0.3028, 0.2702], ["Y", 0.6948, 0.0649, 0.8596], ["Y", 0.8025, 0.3392, 0.7433], ["O", 0.0999, 0.3493, 0.3015], ["Y", 0.5945, 0.9055, 0.4564], ["Y", 0.6573, 0.9785, 0.7285], ["O", 0.1053, 0.7156, 0.6758], ["N", 0.0319, 0.5306, 0.369], ["N", 0.6497, 0.7779, 0.7552], ["O", 0.7949, 0.9749, 0.6546], ["O", 0.1153, 0.8749, 0.8301], ["Y", 0.2295, 0.3359, 0.4747], ["Y", 0.9026, 0.5566, 0.6331], ["O", 0.9671, 0.8579, 0.7333], ["O", 0.8375, 0.3164, 0.4423], ["Y", 0.6385, 0.2653, 0.4122], ["Y", 0.3506, 0.5015, 0.6519], ["Y", 0.1399, 0.5567, 0.7131], ["O", 0.028, 0.662, 0.2685], ["Y", 0.5367, 0.2792, 0.8292], ["Y", 0.3186, 0.2613, 0.357], ["O", 0.7526, 0.5033, 0.397], ["Y", 0.7771, 0.7844, 0.6839], ["O", 0.9233, 0.2085, 0.8814], ["Ti", 0.6768, 0.3114, 0.5553], ["O", 0.9387, 0.9129, 0.2616], ["O", 0.7913, 0.9329, 0.8529], ["O", 0.3689, 0.6733, 0.7028], ["O", 0.3809, 0.0899, 0.8632], ["Y", 0.1431, 0.9303, 0.4479], ["O", 0.2523, 0.4783, 0.8252], ["N", 0.683, 0.8051, 0.3975], ["O", 0.9052, 0.7683, 0.6141], ["Y", 0.9054, 0.5261, 0.4691], ["Y", 0.1062, 0.9111, 0.6629], ["Ti", 0.0831, 0.4592, 0.5639], ["Y", 0.8849, 0.2176, 0.507], ["O", 0.2078, 0.125, 0.499], ["Y", 0.6338, 0.589, 0.4324], ["N", 0.9013, 0.4405, 0.5553], ["O", 0.1672, 0.3645, 0.7099], ["O", 0.6729, 0.444, 0.2485], ["O", 0.3178, 0.9902, 0.2673], ["Y", 0.9638, 0.3139, 0.3731], ["N", 0.4845, 0.2348, 0.5676], ["N", 0.1066, 0.0666, 0.3567], ["O", 0.5824, 0.2676, 0.7393], ["Y", 0.9798, 0.2053, 0.6646], ["N", 0.5202, 0.6423, 0.8561], ["N", 0.8482, 0.0787, 0.3304], ["Y", 0.3813, 0.6322, 0.5266], ["Y", 0.4739, 0.1531, 0.6625], ["Y", 0.4118, 0.7114, 0.7918], ["N", 0.79, 0.9881, 0.5079], ["N", 0.3476, 0.4189, 0.5592], ["N", 0.7272, 0.2774, 0.8411], ["Y", 0.4532, 0.653, 0.3588], ["Y", 0.3149, 0.9385, 0.7934], ["Y", 0.095, 0.8735, 0.2945], ["O", 0.6035, 0.0905, 0.2484], ["N", 0.1552, 0.4937, 0.4933], ["O", 0.2207, 0.7244, 0.78], ["N", 0.4625, 0.8475, 0.5547], ["Y", 0.2014, 0.6772, 0.4252], ["Ti", 0.6978, 0.0969, 0.3201], ["Y", 0.9841, 0.95, 0.814], ["O", 0.3165, 0.7343, 0.3434], ["Y", 0.9864, 0.6817, 0.7833], ["O", 0.3668, 0.5878, 0.2695], ["O", 0.3999, 0.3238, 0.6638], ["O", 0.0842, 0.7273, 0.4797], ["N", 0.4574, 0.1836, 0.3569], ["O", 0.2868, 0.9773, 0.6089], ["O", 0.0271, 0.2713, 0.5787], ["Ti", 0.6928, 0.7529, 0.8257], ["O", 0.2901, 0.0478, 0.723], ["O", 0.4117, 0.7145, 0.4429], ["O", 0.3595, 0.9539, 0.4498], ["O", 0.853, 0.1718, 0.7482], ["O", 0.6791, 0.4345, 0.4998], ["N", 0.4034, 0.4511, 0.4121], ["Y", 0.5948, 0.461, 0.7107], ["Y", 0.5613, 0.4763, 0.5711], ["N", 0.5417, 0.0032, 0.6611], ["O", 0.624, 0.6599, 0.518], ["Y", 0.4872, 0.507, 0.2449], ["N", 0.2288, 0.5828, 0.6069], ["Y", 0.164, 0.5732, 0.2917], ["Y", 0.747, 0.8384, 0.3078], ["O", 0.5867, 0.6022, 0.6475], ["O", 0.8164, 0.5525, 0.7221], ["Y", 0.3849, 0.9564, 0.3606], ["O", 0.4671, 0.3732, 0.8957], ["O", 0.6059, 0.0454, 0.3886], ["N", 0.523, 0.9443, 0.804], ["O", 0.6833, 0.4003, 0.6297], ["O", 0.164, 0.8456, 0.3716], ["O", 0.9917, 0.476, 0.7839], ["O", 0.5743, 0.8712, 0.2929], ["Y", 0.8286, 0.8273, 0.5362], ["Y", 0.2675, 0.1993, 0.5831], ["Y", 0.0466, 0.3154, 0.8083], ["Y", 0.8515, 0.513, 0.3206], ["N", 0.656, 0.1474, 0.5302], ["Y", 0.2548, 0.2258, 0.7334], ["O", 0.6133, 0.6223, 0.3088], ["Ti", 0.4023, 0.4637, 0.8437], ["H", 0.5629, 0.9987, 0.2355], ["H", 0.7275, 0.4581, 0.2164], ["H", 0.4931, 0.8081, 0.2733], ["H", 0.3355, 0.9448, 0.2378], ["H", 0.2991, 0.0732, 0.8813], ["H", 0.5354, 0.4474, 0.9171], ["H", 0.9483, 0.1441, 0.8942], ["H", 0.8114, 0.3418, 0.863]]}, "definitions": "The barrier for holes is the channel's valence edge less the insulator's, and that for electrons is the insulator's conduction edge less the channel's. By our own rule, the glass's valence edge passes over one filled level for every 20 anions, which in oxides usually puts it 0.2 to 0.7 eV under the highest, and with nitrogen can put it further. Its conduction edge passes over up to as many empty levels that are spread over fewer than ten atoms.", "run_times": ["r²SCAN and HSE06 on the channel in our DFT code, 2 runs (3 to 12 atoms): 24 to 45 s each on 16 vCPUs (AMD EPYC, Intel Xeon).", "melt, quench and vibrations of the glass with PET-MAD, 6 runs (101 atoms): 1,977 to 2,449 s each on 4 vCPUs (AMD EPYC).", "r²SCAN relaxation of the glass in our DFT code, 6 runs (101 atoms): 224 to 475 s each on 16 vCPUs (AMD EPYC, Intel Xeon).", "levels of the glass in our DFT code, once with HSE06 and twice with dielectric-dependent PBE0, 6 runs (101 atoms): 258 to 420 s each on 16 vCPUs (AMD EPYC).", "melt and quench of the film with PET-MAD, 16 runs (129 atoms): 1,129 to 3,115 s each on 4 vCPUs (AMD EPYC, Intel Xeon).", "relaxation of the sheet on the film with PET-MAD and D3, 16 runs (165 atoms): 224 to 1,116 s each on 4 vCPUs (AMD EPYC, Intel Xeon).", "r²SCAN+rVV10 relaxation of the stack in our DFT code, 16 runs (165 atoms): 97 to 572 s each on 16 vCPUs (AMD EPYC, Intel Xeon)."]}